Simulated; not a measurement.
{"reaction": "[BMe2(NEtMe)]2 → 2 BMe2(NEtMe)", "what": "Splitting the dimer of (ethylmethylamino)dimethylborane, in the gas", "ligands": {"Me": "methyl", "NEtMe": "ethylmethylamido"}, "about": "Each species is calculated as one uncharged molecule in vacuum, in its lowest form found, whatever its form in a real solid, liquid or vapour. Molecules are chosen to fill series, and some have never been made.", "series": ["Splitting the dimer of MMe2(NEtMe), in the gas", "Splitting the dimer of B(NEtMe)Z2, in the gas", "Splitting the dimer of BMe2Z, in the gas"], "method": {"program": "The DFT code, in Gaussian basis sets, with all electrons and scalar relativity (X2C).", "structures": "Shapes, conformers and spins were searched with the learned potential OrbMol-v2. The lowest few of each spin were then relaxed in PBE0-D3(BJ), which also gave the harmonic vibrations. That used x2c-TZVPPall on C and H, and the energies' basis on other atoms.", "energies": "Single points on those structures, each with a search for lower electronic states, in x2c-TZVPPall (quadruple zeta from K on) with added diffuse functions, and with no counterpoise correction. Open shells are unrestricted, and so is a singlet where that lowers it. Each species has the spin that is lowest in ωB97M-V, which is the main method. ωB97M(2) is a double hybrid.", "CCSD(T)": "On restricted Hartree–Fock orbitals, in x2c-TZVPPall, plus MP2's change on going to x2c-QZVPPall with added diffuse functions. Hf to Hg instead have cc-pwCVTZ-PP and cc-pwCVQZ-PP, with core potentials. The valence is correlated, with any shells just under it, and the rest is frozen. It isn't extrapolated to a complete basis.", "thermal_terms": "An ideal gas at 1 bar, of rigid rotors with PBE0-D3(BJ)'s unscaled harmonic vibrations. The entropy of modes under about 100 cm⁻¹ is damped by Grimme's formula. Only one conformer counts, so entropies and free energies of floppy molecules are rough. All the methods share these terms, and the spin–orbit shift.", "charges_and_bond_orders": "Intrinsic charges and spin populations come from the DFT code's own form of intrinsic atomic orbitals, and bond orders are Wiberg–Mayer indices in similar orbitals.", "spin_orbit_coupling": "Only degenerate radicals' first-order lowering is counted, from their PBE0 orbitals, or for a free atom from the DFT code's built-in PBE atom."}, "check_against_measurements": "This reaction counts as unchecked, as the check had too few cases like it. On 20 measured enthalpies of splitting dimers (halides of Li, Na, K, Al, Ga, In, Sn and Fe, and Al2Me6), ωB97M-V is off by a mean of 5 kJ/mol (3.1%), and passes the marks that were set beforehand.", "check_of_the_search": "Of 139 random reactions that were searched again, with 2.5 times the effort and other random starts, 0 of 263 species and 2 of 32 saddles came out over 4 kJ/mol lower. The largest fall in a barrier was 41 kJ/mol (13%). The reaction enthalpies moved by a mean of 0.1 kJ/mol (0.04%). That leaves out 1 whose repeat hadn't ended.", "products_less_reactants": {"enthalpy_at_298_K_kJ_per_mol": {"ωB97M-V": 40.0, "PBE0-D3(BJ)": 33.0, "r²SCAN-D4": 25.3, "ωB97M(2)": 41.3, "CCSD(T)": 45.7}, "agreement": "The 5 values agree on its sign. They span 20 kJ/mol, or 51% of ωB97M-V's.", "its_parts_kJ_per_mol": {"ωB97M-V electronic energy": 51.0, "spin–orbit shift": 0.0, "PBE0-D3(BJ) zero-point energy": -19.8, "heating to 298 K": 8.7}, "PBE0-D3(BJ)_entropy_at_298_K_J_per_mol_K": 279, "ωB97M-V_Gibbs_energy_at_1_bar_kJ_per_mol": {"298 K": -43, "500 K": -96, "700 K": -146}, "D3(BJ)_dispersion's_part_of_PBE0's_value_kJ_per_mol": 47.0}, "ceilings_on_the_rate": {"method": "A rough ceiling, as no path was searched: the equilibrium constant, times the rate at which the two products would rejoin if every collision of hard spheres 5 Å across did so, and at most kT/h. A barrier to rejoining, a change of spin or the need to line up makes the real rate lower, perhaps by powers of ten. It's the forward rate alone, in the high-pressure limit, so a small molecule at a reactor's pressure can be far slower, and a surface far faster. The rates aren't checked against measurements, and an error of 10 kJ/mol changes one 8-fold at 300 °C. The methods share their entropies, whose error can be tenfold too, and isn't in the spread.", "200 °C": "In every method it's at the cap that kT/h sets, 10^13.0 per s, so the energies don't limit it.", "300 °C": "In every method it's at the cap that kT/h sets, 10^13.1 per s, so the energies don't limit it.", "400 °C": "In every method it's at the cap that kT/h sets, 10^13.1 per s, so the energies don't limit it."}, "species": [{"species": "[BMe2(NEtMe)]2", "name": "(ethylmethylamino)dimethylborane dimer", "formula": "C10H28B2N2", "spin": "singlet", "starts_relaxed": {"by the learned potential": 64, "by DFT, until clearly higher": 3}, "in_PBE0-D3(BJ)": {"bonds_to_the_centre": [{"ligand": "Me", "count": 4, "distances_Å": {"B–C": 1.611}, "bond_order": 0.97, "relaxed_force_constant_N_per_m": 312, "ligand's_intrinsic_charge_e": -0.18}, {"ligand": "NEtMe", "count": 2, "binds": "bridging", "distances_Å": {"B–N": [1.631, 1.638]}, "sum_of_those_bonds'_orders": 1.46, "ligand's_intrinsic_charge_e": 0.11}], "angles_degrees": {"C–B–C": [110], "C–B–N": [112, 113, 115], "N–B–N": [91]}, "distance_between_the_centres_Å": 2.25, "bond_order_between_the_centres": 0.04, "centre's_charge_e": {"intrinsic": 0.25, "Bader": 2.02}, "dipole_moment_D": 0.64, "highest_filled_level_eV": -7.13, "orbital_gap_eV": 6.89, "zero_point_energy_kJ_per_mol": 1016.0, "entropy_at_298_K_J_per_mol_K": 530, "strongest_harmonic_infrared_bands_[cm⁻¹,km/mol]": [[1024, 163], [1037, 293], [1332, 170], [3060, 93], [3106, 157]], "atoms_Å": "B 0.000 0.000 0.000; C -1.490 0.440 -0.428; H -2.319 -0.095 0.039; H -1.637 1.501 -0.209; H -1.618 0.340 -1.509; C 1.075 0.884 -0.807; H 0.901 0.787 -1.883; H 0.936 1.945 -0.575; H 2.131 0.661 -0.640; C -0.675 0.639 3.897; C -0.802 0.747 2.389; N 0.205 -0.010 1.625; C 1.536 0.434 2.048; H 0.199 1.161 4.285; H -1.555 1.087 4.363; H -0.621 -0.402 4.219; H -1.782 0.397 2.083; H -0.732 1.798 2.089; H 1.733 0.149 3.081; H 2.307 -0.008 1.428; H 1.613 1.520 1.956; B 0.026 -1.630 1.551; C -1.449 -2.127 1.967; H -2.295 -1.625 1.493; H -1.553 -3.194 1.747; H -1.590 -2.033 3.047; C 1.128 -2.471 2.366; H 0.941 -2.381 3.441; H 1.033 -3.537 2.134; H 2.176 -2.207 2.208; C -0.593 -2.294 -2.352; C -0.727 -2.407 -0.845; N 0.243 -1.611 -0.072; C 1.594 -2.003 -0.485; H 0.304 -2.782 -2.733; H -1.450 -2.776 -2.824; H -0.577 -1.252 -2.673; H -1.723 -2.095 -0.547; H -0.619 -3.455 -0.544; H 1.787 -1.710 -1.516; H 2.342 -1.531 0.141; H 1.712 -3.085 -0.392"}}, {"species": "BMe2(NEtMe)", "name": "(ethylmethylamino)dimethylborane", "formula": "C5H14BN", "spin": "singlet", "starts_relaxed": {"by the learned potential": 32, "by DFT, until clearly higher": 1}, "in_PBE0-D3(BJ)": {"bonds_to_the_centre": [{"ligand": "Me", "count": 2, "distances_Å": {"B–C": 1.586}, "bond_order": 0.99, "relaxed_force_constant_N_per_m": 351, "ligand's_intrinsic_charge_e": -0.16}, {"ligand": "NEtMe", "count": 1, "distances_Å": {"B–N": 1.405}, "bond_order": 1.34, "relaxed_force_constant_N_per_m": 613, "ligand's_intrinsic_charge_e": -0.01}], "angles_degrees": {"C–B–C": [118], "C–B–N": [120, 122]}, "centre's_charge_e": {"intrinsic": 0.32, "Bader": 2.05}, "dipole_moment_D": 1.27, "highest_filled_level_eV": -6.87, "orbital_gap_eV": 6.67, "zero_point_energy_kJ_per_mol": 498.1, "entropy_at_298_K_J_per_mol_K": 405, "strongest_harmonic_infrared_bands_[cm⁻¹,km/mol]": [[1340, 107], [1440, 65], [1544, 151], [3033, 68], [3132, 89]], "atoms_Å": "B 0.000 0.000 0.000; C -1.022 -0.270 -1.182; H -2.048 -0.354 -0.806; H -1.019 0.541 -1.912; H -0.815 -1.199 -1.723; C 0.686 1.421 0.073; H -0.074 2.199 -0.048; H 1.251 1.651 0.977; H 1.362 1.544 -0.781; C 0.539 -0.398 3.340; C 1.204 -0.843 2.048; N 0.272 -1.002 0.946; C -0.379 -2.292 0.950; H 0.080 0.584 3.212; H 1.269 -0.333 4.150; H -0.241 -1.095 3.649; H 1.973 -0.125 1.765; H 1.717 -1.798 2.206; H -0.890 -2.477 1.900; H -1.120 -2.352 0.158; H 0.348 -3.100 0.805"}}], "notes_on_the_results": {"remarks": ["The dimer is bridged by 2 NEtMe."]}, "run_times": ["search over shapes, conformers and spins, with the learned potential OrbMol-v2, 2 runs (21 to 42 atoms): 96 to 479 s each on 4 vCPUs (AMD EPYC).", "PBE0-D3(BJ) relaxations and vibrations, in the DFT code (42 atoms): 417 s on 16 vCPUs (AMD EPYC).", "single points in four functionals, with PBE0's charges and bond orders, in the DFT code (42 atoms): 293 s on 16 vCPUs (AMD EPYC).", "PBE0-D3(BJ) relaxations and vibrations, in the DFT code (21 atoms): 39 s on 8 vCPUs (AMD EPYC).", "single points in four functionals, with PBE0's charges and bond orders, in the DFT code (21 atoms): 60 s on 8 vCPUs (AMD EPYC).", "CCSD(T) in a triple-zeta basis, and MP2 in a quadruple-zeta one, in the DFT code (42 atoms): 96 s on one H200.", "CCSD(T) in a triple-zeta basis, and MP2 in a quadruple-zeta one, in the DFT code (21 atoms): 222 s on 16 vCPUs (AMD EPYC)."]}